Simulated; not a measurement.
{"formula": "VRu2Pd", "space_group": "P4/mmm", "property": "magnetic ground state among collinear orders", "method": {"name": "r²SCAN", "program": "dft", "known_error": "On metals of V to Ni other than oxides and halides in our tests, it told rightly whether a magnet has a net moment or is an antiferromagnet in 82 of 96, made strong magnets' net moments 14% too large on average, and gave moments to 13 of 22 that have no magnetic order. Its competing phases and elements may have used any of our builds. Put on one zero, their energies agreed within 0.13 meV per atom in nine of ten, but about one magnetic run in fifty ended in another state."}, "structure": {"cell": {"a": 3.812, "c": 3.751}, "sites": [["V", "1a", 0, 0, 0], ["Ru", "2e", 0, 0.5, 0.5], ["Pd", "1c", 0.5, 0.5, 0]], "relaxed_in": "r²SCAN", "starting_structure": "a calculated one from the Alexandria database"}, "values": {"magnetic_order": "none", "kind_of_order_is_decided_in_this_method": true, "net_moment_μB_per_formula_unit": 0.0}, "ground_state": {"method": "r²SCAN", "program": "dft", "energy_above_hull_meV_per_atom": 110}, "notes_on_the_results": {"notes": ["No lower state came from starting with parallel or opposed spins."]}}